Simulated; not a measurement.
{"fragment": "Rh(cyclo[CCH2CH2CHCHCH2CH2CH])(EtCp)", "formula": "RhC15H20", "abbreviations": {"EtCp": "ethylcyclopentadienyl, C7H9"}, "face": "Rh(211)", "about": "Part of a network of reactions for the thermal atomic layer deposition of Rh on itself. The slab was cut from the crystal at rev-vdW-DF2's lattice (a = 3.811 Å), and is 8.4 Å thick, with its lowest 50% of atoms held. It has (111) terraces three atoms wide, between (100) steps. In rev-vdW-DF2's tests of this slab with Cl, CO and an adatom, a finer k-mesh than the energies' moved an energy of adsorption by up to 0.02 eV (1.3%), a wider cell (where the site was the same) by 0.006 eV (0.4%), and more held layers by 0.03 eV (1.7%), where the percentages are of those energies' mean size. The clean slab has no moment in rev-vdW-DF2, but r²SCAN+rVV10 has a magnetic state that is 2 meV an atom lower, which isn't used.", "method": "Plane-wave PAW DFT. rev-vdW-DF2 made the structures and vibrations, from starts that learned potentials proposed, and r²SCAN+rVV10, optB88-vdW and RPBE are single points on those structures. optB88-vdW is close kin to rev-vdW-DF2, so their agreement shows little, and RPBE has no dispersion, so it binds large fragments too weakly. A star marks what is adsorbed. Each fragment is alone in its cell on a clean face, where a film that grows is crowded and rough. Energies are electronic, with no zero-point energy unless they say so. The slab is Rh120, with its lowest 60 atoms held, in a cell of 1.78 nm² by 27.5 Å, with a dipole correction. Its k-mesh is 2×2 shifted for structures and 2×2 shifted for energies, which are extrapolated from a Gaussian smearing of 0.2 eV. Each energy had a search for lower electronic states. rev-vdW-DF2's also tested for a magnet, and the other methods have spin only where it found one. Free molecules and solids were relaxed in rev-vdW-DF2 too, in cells and meshes of their own, and each method has one cutoff for them and the slab. Atoms count as bonded within 1.22 times the sum of their covalent radii plus 0.1 Å, and hollows of different stacking aren't told apart. Wavenumbers are with the slab held still, so by the reduced mass the stretch of a bond to one of its atoms is too low, by up to about half where that atom is much the lighter.", "search": "The learned potential PET-MAD relaxed 112 starts, which were made by docking it at random sites. It then tried 96 changes to the lowest. Another learned potential relaxed 144 more starts. DFT relaxed 5 of the proposed structures. Its state came from none of those searches' starts, but from a second search or a saddle's descent.", "known_errors": ["Against 9 binding energies of H, O and small molecules on Ru, Rh and Ir, derived from measurements, the mean absolute error was 0.33 eV (29% of the mean size) in rev-vdW-DF2, 0.49 (43%) in r²SCAN+rVV10, 0.33 (29%) in optB88-vdW and 0.29 (25%) in RPBE. In rev-vdW-DF2, all of them were too strong. RPBE's error is mostly that of NH₃ and two alkanes, which it binds too weakly or not at all. In rev-vdW-DF2, 7 differences between them of over 0.2 eV (0.61 on average) were 25% off, and 100% had the right sign. So rev-vdW-DF2 missed our pass mark (0.2 eV and 25%, with differences under 50% off and 85% right in sign). Trends between faces are barely tested. No measured case had a halogen, a precursor or a large ligand, or was on Mo or a compound.", "In all 26 whole reactions that were checked against tabulated enthalpies (of metal halides, carbonyls and RuO₄), all four methods put the way from the gaseous precursor to the film too far uphill, by a mean 1.6 to 1.9 eV a molecule (47% to 57% of the mean size). Their spread doesn't show this error, and how it's shared among the steps is unknown.", "A random 75 early fragments were searched again, about three times as hard and from another seed. In rev-vdW-DF2 that found a state over 0.1 eV lower (3% of a mean formation energy) in 6 of them, by at most 0.8 eV. The larger ones among them had had about 50 to 65 starts on PET-MAD, where later ones have 112."], "first_starts_that_became_something_else_on_PET-MAD": {"Rh(cyclo[CCH2CH2CHCHCH2CH2CH])* + (EtCp)*": 10, "Rh(cyclo[CCH2CH2CHCHCH2CH2CH])(cyclo[C(CH2CH3)CHCCHCH])* + H*": 4, "Rh(cyclo[CCH2CH2CHCHCH2CH2CH])(cyclo[C(CH2CH3)CCHCHCH])* + H*": 3, "Rh([CH]1[CH2][CH2][CH]2[CH][CH2][CH2][C]12)(EtCp)*": 2, "others": 8}, "formation_energy_eV": {"reaction": "Rh(solid) + 15 CH4(g) → Rh(cyclo[CCH2CH2CHCHCH2CH2CH])(EtCp)* + 20 H2(g)", "rev-vdW-DF2": 10.91, "r²SCAN+rVV10": 12.1, "optB88-vdW": 11.05, "RPBE": 16.59, "range": "5.68 eV, 45% of their mean size (1.19 eV without RPBE)", "signs": "agree"}, "in_rev-vdW-DF2": {"bonded": "Rh to 5 Rh; C to 1 Rh (×4); C to 2 Rh (×2); H to 1 Rh (×2)", "bonds_to_the_slab_Å": {"Rh1–Rh(s)": [2.62, 2.64, 2.65, 2.7, 2.82], "C9–Rh(s)": [2.16], "C14–Rh(s)": [2.16], "C16–Rh(s)": [2.2], "C18–Rh(s)": [2.06, 2.14], "H22–Rh(s)": [2.0], "C27–Rh(s)": [2.23, 2.4], "C29–Rh(s)": [2.12], "H36–Rh(s)": [1.86]}, "own_bonds_Å": {"C2–C6": 1.52, "C6–C9": 1.52, "Rh1–C10": 2.23, "C9–C10": 1.48, "Rh1–C12": 2.18, "C10–C12": 1.43, "C12–C14": 1.47, "C9–C16": 1.49, "C14–C16": 1.44, "Rh1–C19": 2.17, "C18–C19": 1.47, "C19–C21": 1.51, "C21–C24": 1.54, "C24–C27": 1.52, "C27–C29": 1.44, "C29–C31": 1.52, "C18–C34": 1.52, "C31–C34": 1.55, "C34–H36": 1.15}, "bader_charge_e": -0.31, "bader_charges_e": {"Rh1": 0.2, "C2": 0.03, "C6": 0.06, "C9": -0.07, "C10": -0.09, "C12": -0.08, "C14": -0.08, "C16": -0.1, "C18": -0.2, "C19": -0.09, "C21": 0.05, "C24": 0.05, "C27": -0.15, "C29": -0.08, "C31": 0.05, "C34": 0.01}, "work_function_eV": {"clean": 5.14, "with_it": 4.08}, "d_band_centre_of_the_bonded_atoms_when_clean_eV": -1.72, "largest_move_of_a_slab_atom_Å": 0.22, "wavenumbers_cm-1": "58 76 84 86 109 120 128 145 146 161 172 186 216 224 241 272 287 302 312 339 362 367 413 414 439 495 529 554 563 568 577 641 649 732 749 755 759 762 765 807 808 834 847 861 868 876 923 947 953 963 973 984 986 997 1016 1025 1033 1043 1058 1091 1103 1118 1139 1155 1175 1182 1192 1208 1228 1229 1240 1273 1289 1300 1306 1309 1311 1330 1353 1356 1362 1378 1402 1409 1411 1429 1429 1521 2400 2590 2612 2729 2861 2865 2888 2903 2914 2914 2945 2966 2971 2984 3023 3023 3060 3073 3087 3114", "poses_and_their_eV_above_it_on_the_structures_mesh": [["Rh to 5 Rh; C to 1 Rh (×4); C to 2 Rh (×2); H to 1 Rh (×2)", 0.0], ["Rh to 3 Rh; C to 1 Rh (×2); C to 2 Rh (×2); H to 1 Rh (×2)", 1.02], ["Rh to 5 Rh; C to 1 Rh (×4); C to 2 Rh (×2)", 1.1], ["Rh to 5 Rh; H to 1 Rh (×2); C to 1 Rh (×6)", 1.21], ["Rh to 5 Rh; C to 1 Rh (×6)", 1.25]], "structure_Å": "Rh1 0.00 0.00 0.90; C2 -2.35 -3.67 3.06; H3 -1.88 -4.05 2.12; H4 -2.96 -4.49 3.46; H5 -1.53 -3.46 3.76; C6 -3.21 -2.44 2.79; H7 -3.64 -2.09 3.75; H8 -4.07 -2.71 2.15; C9 -2.49 -1.25 2.16; C10 -1.16 -0.83 2.62; H11 -0.50 -1.50 3.17; C12 -1.10 0.60 2.69; H13 -0.39 1.17 3.29; C14 -2.41 1.13 2.30; H15 -2.77 2.11 2.62; C16 -3.25 0.01 1.97; H17 -4.34 0.03 2.02; C18 2.72 0.36 1.33; C19 1.78 -0.52 2.03; H20 1.56 -0.15 3.05; C21 2.10 -2.00 2.11; H22 2.02 -2.52 1.11; H23 1.34 -2.53 2.71; C24 3.50 -2.27 2.70; H25 3.63 -3.36 2.75; H26 3.49 -1.90 3.75; C27 4.70 -1.68 1.98; H28 5.56 -2.41 1.89; C29 5.18 -0.33 2.16; H30 6.26 -0.18 2.05; C31 4.45 0.68 3.05; H32 4.01 0.17 3.92; H33 5.17 1.42 3.43; C34 3.32 1.39 2.27; H35 2.55 1.81 2.95; H36 3.78 2.36 1.84; Rh(s) -0.30 1.44 -1.37; Rh(s) 0.24 -1.24 -1.41; Rh(s) 2.06 0.59 -0.60; Rh(s) -2.53 1.00 0.15; Rh(s) -1.92 -1.66 0.11; Rh(s) 4.39 -0.36 0.20; Rh(s) 2.63 -2.15 -0.75; Rh(s) 5.08 -3.02 0.02; Rh(s) 3.97 2.37 -0.01"}, "notes_on_the_results": {"doubts": ["It has a ring that lies on the slab, and holds its Rh by only one carbon, so it's well on the way to splitting."]}, "run_times": ["a search for a fragment's poses with the learned potential PET-MAD (156 atoms): 3,430 s on 16 vCPUs (Intel Xeon).", "relaxations with a learned potential, and not DFT (156 atoms): 39 s on one shared H100.", "rev-vdW-DF2 relaxation of a slab, 6 runs (120 to 156 atoms): 124 to 3,961 s each on 16 vCPUs (AMD EPYC, AMD EPYC 9755, Intel Xeon).", "rev-vdW-DF2 single point on a slab, with a search for lower electronic states, 3 runs (120 to 156 atoms): 92 to 1,450 s each on 16 vCPUs (AMD EPYC, AMD EPYC 9755).", "r²SCAN+rVV10 single point on a slab, with a search for lower electronic states, 2 runs (120 to 156 atoms): 231 to 737 s each on 16 vCPUs (AMD EPYC, AMD EPYC 9755).", "optB88-vdW single point on a slab, with a search for lower electronic states, 2 runs (120 to 156 atoms): 150 to 308 s each on 16 vCPUs (AMD EPYC, AMD EPYC 9755).", "RPBE single point on a slab, with a search for lower electronic states, 2 runs (120 to 156 atoms): 76 to 232 s each on 16 vCPUs (AMD EPYC, AMD EPYC 9755).", "rev-vdW-DF2 force constants of an adsorbate by finite differences in the DFT code, 6 runs (156 atoms): 4,273 to 5,328 s each on 16 vCPUs (AMD EPYC 9755)."]}